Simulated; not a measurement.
{"formula": "Li2CaCeS4", "space_group": "P2/m", "property": "orbital make-up of the electronic states", "method": {"name": "r²SCAN, with Löwdin's projections of the states", "program": "our DFT code", "known_error": "In our tests on 61 crystals, our DFT code and VASP agreed within 0.05 eV on a centre and 1 point on a share nine times in ten, but another choice of orbitals often changes a share by 10 to 60% of itself, and typically moves a centre by 0.1 eV, or by 0.3 for an early metal's d and 0.7 for a metal's p."}, "notes": ["Our DFT code projects the states on free atoms' orbitals, made orthogonal by Löwdin's method, and our own script averages over energy, so counts and shares are approximate.", "A shell's centre is the mean energy of the middle 80% of its filled states, over all its element's atoms, and its marks are the means around their 10% and 90% points. Its count includes its share of the bonds, so a formally empty shell has one too.", "Energies are from the valence-band top, and states are counted down to −12 eV, or −17 for Ce 5d and S 3p. A shell may have gaps between its marks, so its centre is a mean and needn't be a level. Weight in a distant band can pull a mark far out, and the centre too.", "The shares of the highest filled and the lowest empty state are means over any states that are degenerate with them. Those within 0.3 eV can differ, since a flatter band nearby can outweigh that state.", "The rest of the states lies in shells that aren't named, such as most elements' outer s, or in no orbital, as between the atoms. Most metals' empty p shells aren't projected on, so their neighbours' counts and shares take in part of that weight.", "The empty d shell of Ca is projected on for the shares, and not for the counts.", "The d shells of Ca and Ce are wide enough to take in part of the neighbours' states, so their weight in the filled states can be too high.", "These states are calculated without spin–orbit coupling, which would split Ce 4f.", "The remaining notes are on the crystal's structure and ground state.", "r²SCAN leaves the 4f electron of trivalent Ce at the Fermi level, which can make an insulator a metal. A partly filled 4f shell has several states in r²SCAN, and a calculation can end in one that is up to 0.1 eV per atom above the lowest.", "The gap in r²SCAN is typically 20 to 30% too narrow, by our tests."], "caution": "The crystal's structure or ground state is in some doubt; see the notes after the results.", "values": {"filled_shells": {"Ce 5d": {"electrons_per_atom": 2.2, "centre_eV": null, "lower_mark_eV": null, "upper_mark_eV": -1.0}, "Ce 4f": {"electrons_per_atom": 1.0, "centre_eV": -0.75, "lower_mark_eV": -1.8, "upper_mark_eV": -0.3}, "S 3p": {"electrons_per_atom": 4.9, "centre_eV": -1.41, "lower_mark_eV": -2.6, "upper_mark_eV": -0.4}}, "shares_within_0.3_eV_of_the_valence_band_top_percent": {"S 3p": 85, "Ce 4f": 9, "Ca 3d": 2, "Ce 5d": 1, "the rest": 2}, "shares_within_0.3_eV_of_the_conduction_band_bottom_percent": {"Ce 4f": 97, "S 3p": 2, "Ce 5d": 1}, "shares_of_the_highest_filled_state_percent": {"S 3p": 84, "Ce 4f": 13, "Ce 5d": 1, "the rest": 2}, "shares_of_the_lowest_empty_state_percent": {"Ce 4f": 99, "the rest": 1}}, "structure": {"cell": {"a": 6.516, "b": 4.011, "c": 6.836, "beta": 109.68}, "sites": [["Li", "1a", 0, 0, 0], ["Li", "1f", 0, 0.5, 0.5], ["Ca", "1e", 0.5, 0.5, 0], ["Ce", "1g", 0.5, 0, 0.5], ["S", "2m", 0.2502, 0, 0.7406], ["S", "2n", 0.247, 0.5, 0.2591]], "relaxed_in": "r²SCAN", "starting_structure": "a calculated one from the Alexandria database"}, "ground_state": {"method": "r²SCAN", "program": "our DFT code", "energy_above_hull_meV_per_atom": 32, "magnetic_order": "none"}, "notes_on_the_results": {"notes": ["Part of Ce 5d lies far down, among the s bands, which pull its lower mark down to −11.2 eV, and can pull its centre too, which comes out at −3.19 eV, so neither is given as a value.", "The remaining notes are on the crystal's structure and ground state.", "Its Ce comes out tetravalent, with no moment, which is doubtful in a compound without N, O, F or Cl: in our tests Ce was trivalent in all 30 such compounds that had a gap and a measured structure, though most of their formulas ask for that. So the real crystal, if it exists, may have moments on Ce, and then a narrower gap or none, whatever the method's usual error."]}, "run_times": {"this_property": ["Our DFT code, r²SCAN single point with density of states, 2 runs (8 atoms, 96 k-points, 1,134-point k-mesh for the density of states): 15 to 19 s each on 16 vCPUs (Intel Xeon).", "Of these, the runs added for the analysis of the shells (methods run: r²SCAN) used 5.1 vCPU-minutes.", "Of these, the runs added for the analysis of the band edges (methods run: r²SCAN) used 4.0 vCPU-minutes.", "A calculation may also rest on runs that weren't added for it."]}}